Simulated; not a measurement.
{"formula": "CaGa2O(BO3)2", "space_group": "R32", "property": "relaxed structure and formation energy", "method": {"name": "r²SCAN", "program": "dft", "known_error": "On oxides and halides in our tests, it missed measured formation enthalpies by 0.07 eV per atom and volumes by 1% on average. Its competing phases and elements may have used any of our builds. Put on one zero, their energies agreed within 0.13 meV per atom in nine of ten, but about one magnetic run in fifty ended in another state."}, "notes": ["A learned potential took the relaxation's first steps, and DFT finished it. No distortion of lower symmetry was looked for, except any that an order of spins or orbitals brings, so the crystal may be unstable against one.", "The hull is built from a list of measured and predicted phases of these elements, in the same method. Most of those were relaxed by a learned potential and then loosely by DFT, which in a few left the potential's cell as it was.", "A label such as O1 counts that element's sites, in the structure's order.", "Our list of phases has no other structure of this formula, so none was compared.", "The gap in r²SCAN is typically 20 to 30% too narrow, by our tests."], "values": {"formation_energy_eV_per_atom": -2.534, "energy_above_hull_meV_per_atom": 47, "cohesive_energy_eV_per_atom": 5.87, "band_gap_eV": 4.57, "gap_is_direct": false, "least_direct_gap_eV": 4.6, "density_g_per_cm3": 3.15, "volume_Å3_per_atom": 13.74, "magnetic_order": "none", "dimensions_of_bonding": 3, "is_polar": false, "nearest_neighbours_Å": {"B–O": 1.37, "Ga–O": 1.74, "Ca–O": 2.37}, "neighbours": {"Ca": "6 O at 2.37 Å [CaO₆ trigonal prism]", "Ga": "4 O (1 at 1.74 and 3 at 1.86 Å) [GaO₄ tetrahedron, angles 103 to 115°]", "B": "3 O at 1.37 Å", "O1": "2 Ga at 1.74 Å (180° apart)", "O2": "1 B at 1.37 Å, 1 Ga at 1.86 Å (B–O–Ga 126°) and 1 Ca at 2.37 Å"}, "shortest_distances_of_other_pairs_Å": {"Ga–Ga": 3.49, "Ca–Ga": 3.63}, "lowest_mixture_of_other_formulas": [{"formula": "CaB2O4", "space_group": "Pccn", "share_of_atoms": 0.583, "formation_energy_eV_per_atom": -2.935, "structure_is_from": "the Materials Project"}, {"formula": "Ga2O3", "space_group": "C2/m", "share_of_atoms": 0.417, "formation_energy_eV_per_atom": -2.087, "structure_is_from": "the Materials Project"}], "energy_above_that_mixture_meV_per_atom": 47}, "structure": {"cell": {"a": 4.85, "c": 24.282}, "sites": [["Ca", "3a", 0, 0, 0], ["Ga", "6c", 0, 0, 0.4282], ["B", "6c", 0, 0, 0.2688], ["O", "3b", 0, 0, 0.5], ["O", "18f", 0.0198, 0.2923, 0.2708]], "relaxed_in": "r²SCAN", "before_relaxation": {"source": "a calculated one, made by putting other elements into a structure from the Materials Project or the Crystallography Open Database and relaxing it with the learned potential PET-OMat", "space_group": "R32", "cell": {"a": 4.91, "c": 24.431}, "sites": [["Ca", "3a", 0, 0, 0], ["Ga", "6c", 0, 0, 0.4282], ["B", "6c", 0, 0, 0.2685], ["O", "3b", 0, 0, 0.5], ["O", "18f", 0.0184, 0.2904, 0.2707]]}}, "notes_on_the_results": {"notes": ["Through its 6 O, Ca shares corners with 6 Ga and 6 B. Through its 4 O, Ga shares corners with 3 Ca, 1 Ga (Ga–O–Ga 180°) and 3 B. Through its 3 O, B shares corners with 3 Ca and 3 Ga.", "The formation energy is relative to fcc Ca, α-Ga, α-rhombohedral B and O₂ molecules.", "No moments survive from a start with parallel spins.", "The band gap is indirect, from the zone-boundary point k = (0.5, 0, 0.5) to Γ. The least direct gap lies at Γ. Here k is in the reciprocal axes of the conventional cell."]}, "run_times": {"relaxation_and_ground_state": ["r²SCAN single point, 2 runs (12 atoms): 11 s (64 k-points, spin-polarised) and 15 s (256 k-points) on 4 vCPUs (AMD EPYC).", "r²SCAN relaxation (12 atoms, 64 k-points, 4 steps): 9 s on 4 vCPUs (AMD EPYC).", "r²SCAN single point with band energies, 2 runs (12 atoms, 64 k-points): 9 s (bands at 9 k-points) and 14 s (bands at 48 k-points) on 4 vCPUs (AMD EPYC).", "Together these used 3.9 vCPU-minutes."]}}